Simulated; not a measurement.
{"formula": "SrAg2S2", "space_group": "P-3m1", "property": "Seebeck coefficient against doping and temperature", "of": {"carriers": "holes"}, "method": {"name": "Boltzmann equation at a constant relaxation time, on r²SCAN's bands with spin–orbit coupling", "program": "The DFT code and BoltzTraP2 26.3.1", "known_error": "In our only tests with gaps over 1 eV in r²SCAN, on three oxides and TiCoSb, whose gaps reach 2.2 eV, it fell short of all 14 measured coefficients, typically by a third."}, "notes": ["BoltzTraP2 interpolated the bands from 164 k-points that symmetry leaves distinct, and misses further points near the edges by about 2 meV.", "Each mass is that of one parabolic band with as many holes and the same conductivity or Seebeck coefficient.", "The values without an axis are for grains of all orientations side by side.", "While one sign of carrier conducts, the coefficient depends on how the relaxation time changes with energy, and not on its length. The second set of values has scattering in proportion to the density of states, which in doped crystals missed measurements by more, nearly always falling short, and sometimes had the wrong sign.", "Doping only moves the Fermi level in the static crystal's bands, which is crude at 10²¹ per cm³. Phonon drag and polarons are left out, and whether the crystal can be so doped or so heated isn't calculated.", "The remaining notes are on the crystal's structure and ground state.", "r²SCAN puts Cu's and Ag's filled d levels too high, so such a compound's gap is typically 0.6 to 1.1 eV too narrow, and can close."], "caution": "Some of these results are doubtful; see the notes after them.", "structure": {"cell": {"a": 4.282, "c": 7.02}, "sites": [["Ag", "2d", "1/3", "2/3", 0.379], ["Sr", "1a", 0, 0, 0], ["S", "2d", "1/3", "2/3", 0.7603]], "relaxed_in": "r²SCAN", "starting_structure": "a calculated one from the Alexandria database"}, "values": {"net_doping_per_cm3": [1e+18, 1e+19, 1e+20, 1e+21], "seebeck_coefficient_microvolt_per_K": {"300 K": [602, 406, 226, 92], "600 K": [722, 524, 330, 154], "900 K": [771, 581, 384, 195]}, "seebeck_coefficient_with_scattering_by_density_of_states_microvolt_per_K": {"300 K": [500, 305, 135, 65], "600 K": [637, 440, 251, 105], "900 K": [421, 504, 312, 137]}, "seebeck_coefficient_by_axis_microvolt_per_K": {"a": {"300 K": [588, 392, 214, 94], "600 K": [719, 521, 328, 156], "900 K": [772, 582, 385, 199]}, "c": {"300 K": [635, 438, 252, 88], "600 K": [730, 532, 335, 148], "900 K": [769, 578, 381, 189]}}, "conductivity_over_relaxation_time_1e18_per_ohm_m_s": {"300 K": [0.024, 0.24, 2.2, 21], "600 K": [0.021, 0.21, 2.1, 21], "900 K": [0.02, 0.2, 2.0, 19]}, "conductivity_over_relaxation_time_by_axis_1e18_per_ohm_m_s": {"a": {"300 K": [0.026, 0.25, 2.3, 20], "600 K": [0.021, 0.21, 2.1, 20], "900 K": [0.02, 0.2, 2.0, 19]}, "c": {"300 K": [0.021, 0.21, 2.2, 23], "600 K": [0.022, 0.22, 2.2, 22], "900 K": [0.021, 0.21, 2.1, 20]}}, "undoped_seebeck_coefficient_microvolt_per_K": {"900 K": -466}, "undoped_seebeck_coefficient_with_scattering_by_density_of_states_microvolt_per_K": {"900 K": -678}, "undoped_seebeck_coefficient_by_axis_microvolt_per_K": {"a": {"900 K": -462}, "c": {"900 K": -473}}, "undoped_conductivity_over_relaxation_time_1e18_per_ohm_m_s": {"900 K": 0.0037}, "undoped_conductivity_over_relaxation_time_by_axis_1e18_per_ohm_m_s": {"a": {"900 K": 0.0036}, "c": {"900 K": 0.0039}}, "undoped_carriers_of_each_sign_per_cm3": {"900 K": 2.8e+16}, "fermi_level_below_the_valence_band_top_eV": {"300 K": [-0.11, -0.05, 0.02, 0.13], "600 K": [-0.29, -0.17, -0.04, 0.11], "900 K": [-0.49, -0.31, -0.13, 0.08]}, "conductivity_mass_in_electron_masses": {"300 K": [1.2, 1.2, 1.3, 1.4], "600 K": [1.3, 1.3, 1.3, 1.4], "900 K": [1.4, 1.4, 1.4, 1.4]}, "seebeck_mass_in_electron_masses": {"300 K": [2.3, 2.3, 2.6, 3.3], "600 K": [2.9, 3.0, 3.0, 3.2], "900 K": [3.0, 3.0, 3.1, 3.1]}, "highest_power_factor_over_relaxation_time_1e10_W_per_m_K2_s": {"300 K": 18, "600 K": 48, "900 K": 74}, "doping_at_that_power_factor_per_cm3": {"300 K": 8e+20, "600 K": 1e+21, "900 K": 1e+21}, "seebeck_coefficient_at_that_power_factor_microvolt_per_K": {"300 K": 106, "600 K": 154, "900 K": 195}, "gap_of_these_bands_eV": 1.25}, "ground_state": {"method": "r²SCAN", "program": "dft", "energy_above_hull_meV_per_atom": 2, "magnetic_order": "none"}, "notes_on_the_results": {"notes": ["The bands have a gap of 1.25 eV, against a gap of 1.26 eV without spin–orbit coupling.", "Within 0.3 eV of their top, the valence bands have maxima at Γ (one valley, shared by 2 bands) and at Γ (one valley, 0.12 eV lower).", "At 900 K and light doping, the undoped crystal's own electrons and holes shrink the second set's values, which then hang on the gap.", "The undoped values hang on the gap, and the coefficient above all on the assumption that electrons and holes have the same relaxation time. At 900 K they hold only for a perfect crystal, since a real one's defects can outnumber so few carriers. At 300 and 600 K the gap is too wide for the sums to give them.", "The highest power factor is sought among the dopings of 10¹⁷ to 10²¹ per cm³ that give the coefficient the carriers' own sign, and leave the Fermi level within 0.5 eV of the gap. At 600 and 900 K it is still rising at one of those limits."]}, "run_times": {"this_property": ["r²SCAN+SOC single point with band energies, 2 runs (5 atoms, 108 k-points): 10 s (bands at 93 k-points) and 13 s (bands at 54 k-points) on 16 vCPUs (Intel Xeon).", "r²SCAN+SOC single point with band energies (5 atoms, 108 k-points, bands at 41 k-points): 23 s on 4 vCPUs (Intel Xeon).", "BoltzTraP2, band interpolation and Boltzmann transport (5 atoms, 6 bands, 164 irreducible k-points): 4 s on 4 vCPUs (AMD EPYC).", "BoltzTraP2, band interpolation and search for valleys (5 atoms, 6 bands, 164 irreducible k-points): 3 s on 4 vCPUs (AMD EPYC).", "Together these used 8.1 vCPU-minutes."]}}